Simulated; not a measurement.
{"formula": "Mg3Ga2Al", "space_group": "Ibam", "property": "orbital make-up of the electronic states", "method": {"name": "r²SCAN, with Löwdin's projections of the states", "program": "our DFT code", "known_error": "In our tests on 61 crystals, our DFT code and VASP agreed within 0.05 eV on a centre and 1 point on a share nine times in ten, but another choice of orbitals often changes a share by 10 to 60% of itself, and typically moves a centre by 0.1 eV, or by 0.3 for an early metal's d and 0.7 for a metal's p."}, "notes": ["Our DFT code projects the states on free atoms' orbitals, made orthogonal by Löwdin's method, and our own script averages over energy, so counts and shares are approximate.", "A shell's centre is the mean energy of the middle 80% of its filled states, over all its element's atoms, and its marks are the means around their 10% and 90% points. Its count includes its share of the bonds, so a formally empty shell has one too.", "Energies are from the Fermi level, and states are counted down to −17 eV. A shell may have gaps between its marks, so its centre is a mean and needn't be a level. Weight in a distant band can pull a mark far out, and the centre too.", "Densities of states are of both spins, and are converged to about 5%, except beside narrow peaks and in dips. Those at the Fermi level are averaged over about 0.1 eV, so beside a steep edge they take in its tail.", "The rest of the states lies in shells that aren't named, such as most elements' outer s, or in no orbital, as between the atoms. Most metals' empty p shells aren't projected on, so their neighbours' counts and shares take in part of that weight."], "structure": {"cell": {"a": 5.768, "b": 13.991, "c": 5.833}, "sites": [["Mg", "4a", 0, 0, 0.25], ["Mg", "8j", 0.2445, 0.1765, 0], ["Ga", "8j", 0.2355, 0.372, 0], ["Al", "4b", 0.5, 0, 0.25]], "relaxed_in": "r²SCAN", "starting_structure": "a calculated one from the Alexandria database"}, "values": {"filled_shells": {"Ga 4s": {"electrons_per_atom": 1.5, "centre_eV": -6.21, "lower_mark_eV": -8.8, "upper_mark_eV": -2.1}, "Ga 4p": {"electrons_per_atom": 3.2, "centre_eV": -2.54, "lower_mark_eV": -5.6, "upper_mark_eV": -0.6}, "Al 3p": {"electrons_per_atom": 2.4, "centre_eV": -4.31, "lower_mark_eV": -8.0, "upper_mark_eV": -1.0}}, "states_at_the_fermi_level_per_eV_per_atom": 0.27, "mean_states_per_eV_per_atom_in_ranges_from_the_fermi_level": {"−1.5 to 0 eV": 0.36, "−0.3 to 0 eV": 0.29, "0 to 0.3 eV": 0.29, "0 to 1.5 eV": 0.33}, "shares_at_the_fermi_level_percent": {"Ga 4p": 57, "Al 3p": 11, "Ga 4s": 6, "the rest": 27}, "states_at_the_fermi_level_per_eV_per_atom_of_its_element": {"Ga 4s": 0.047, "Ga 4p": 0.46, "Al 3p": 0.18}}, "ground_state": {"method": "r²SCAN", "program": "our DFT code", "energy_above_hull_meV_per_atom": 25, "magnetic_order": "none"}, "notes_on_the_results": {"notes": ["Within 1.5 eV of the Fermi level the density of states, per eV and atom and averaged over about 0.1 eV, is highest (0.43) at −0.90 eV. Within 1.5 eV of the Fermi level it is lowest (0.27) at the Fermi level."]}, "run_times": {"this_property": ["Our DFT code, r²SCAN single point with density of states (12 atoms, 7×7×7 k-mesh, 13×13×13 k-mesh for the density of states): 32 s on 16 vCPUs (AMD EPYC)."]}}